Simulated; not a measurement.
{"formula": "Fe12Ge3As2", "space_group": "R32", "property": "Bader charges", "method": {"name": "r²SCAN, with Bader's analysis of the density", "program": "our DFT code", "known_error": "In our tests on over 100 crystals, our DFT code's and VASP's mean charges of an element differed by 0.01 e in the median, and by about 0.3 e at most, in perchlorates, where our DFT code's match a calculation with all the electrons."}, "notes": ["Sites are numbered by element in the order of the structure's list, and are given only where an element's atoms differ by 0.05 e or more.", "A Bader charge is not an oxidation state: in a salt it's usually smaller, and in an alloy it also counts how the atoms share the space.", "Our own script averages the atoms' charges, and gives any maximum of the density on a bond between two like atoms of a non-metal or metalloid to those atoms.", "Electrons between the atoms, as in an electride, count as an atom's unless the density has a maximum there.", "The remaining notes are on the crystal's structure and ground state.", "r²SCAN puts the magnetic metals Cr, Fe and Co too low in energy beside many of their compounds, so one that has been made can seem unstable, most of all where that element is among its competing phases.", "r²SCAN can give a metal moments that are too large, or that the real one lacks, and can choose the wrong order."], "structure": {"cell": {"a": 7.003, "c": 15.608}, "sites": [["Fe", "3a", 0, 0, 0], ["Fe", "6c", 0, 0, 0.3816], ["Fe", "9e", 0.7614, 0, 0.5], ["Fe", "18f", 0.0204, 0.3227, 0.7471], ["Ge", "9d", 0.654, 0, 0], ["As", "6c", 0, 0, 0.1566]], "relaxed_in": "r²SCAN", "starting_structure": "a calculated one from the Alexandria database"}, "values": {"mean_charges_e": {"Fe": 0.26, "Ge": -0.49, "As": -0.8}, "charges_of_unlike_sites_e": {"Fe1": 0.13, "Fe2": 0.07, "Fe3": 0.32, "Fe4": 0.31}, "mean_basin_volumes_Å3": {"Fe": 11.4, "Ge": 15.6, "As": 18.5}}, "ground_state": {"method": "r²SCAN", "program": "our DFT code", "energy_above_hull_meV_per_atom": 86, "magnetic_order": "ferromagnetic"}, "run_times": {"this_property": ["Our DFT code, r²SCAN single point with Bader charges (17 atoms, 500 k-points, spin-polarised): 2.1 min on 16 vCPUs (Intel Xeon)."]}}